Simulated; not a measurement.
{"fragment": "cyclo[C(CH3)(O)CHCHCHCHCH]", "formula": "C7H8O", "face": "Mo(110)", "about": "Part of a network of reactions for the thermal atomic layer deposition of Mo on itself. The slab was cut from the crystal at rev-vdW-DF2's lattice (a = 3.149 Å), and is 6.7 Å thick, with its lowest 50% of atoms held. In rev-vdW-DF2's tests of this slab with Cl, CO and an adatom, a finer k-mesh than the energies' moved an energy of adsorption by up to 0.03 eV (1.5%), a wider cell (where the site was the same) by 0.02 eV (0.8%), and more held layers by 0.02 eV (0.9%), where the percentages are of those energies' mean size. ", "method": "Plane-wave PAW DFT. rev-vdW-DF2 made the structures and vibrations, from starts that learned potentials proposed, and r²SCAN+rVV10, optB88-vdW and RPBE are single points on those structures. optB88-vdW is close kin to rev-vdW-DF2, so their agreement shows little, and RPBE has no dispersion, so it binds large fragments too weakly. A star marks what is adsorbed. Each fragment is alone in its cell on a clean face, where a film that grows is crowded and rough. Energies are electronic, with no zero-point energy unless they say so. The slab is Mo64, with its lowest 32 atoms held, in a cell of 1.12 nm² by 25 Å, with a dipole correction. Its k-mesh is 2×2 shifted for structures and 3×3 for energies, which are extrapolated from a Gaussian smearing of 0.2 eV. Each energy had a search for lower electronic states. rev-vdW-DF2's also tested for a magnet, and the other methods have spin only where it found one. Free molecules and solids were relaxed in rev-vdW-DF2 too, in cells and meshes of their own, and each method has one cutoff for them and the slab. Atoms count as bonded within 1.22 times the sum of their covalent radii plus 0.1 Å, and hollows of different stacking aren't told apart. Wavenumbers are with the slab held still, so by the reduced mass the stretch of a bond to one of its atoms is too low, by up to about half where that atom is much the lighter.", "search": "The learned potential PET-MAD relaxed 112 starts, which were made by docking it at random sites. It then tried 96 changes to the lowest. Another learned potential relaxed 144 more starts. DFT relaxed 5 of the proposed structures.", "known_errors": ["Against 9 binding energies of H, O and small molecules on Ru, Rh and Ir, derived from measurements, the mean absolute error was 0.33 eV (29% of the mean size) in rev-vdW-DF2, 0.49 (43%) in r²SCAN+rVV10, 0.33 (29%) in optB88-vdW and 0.29 (25%) in RPBE. In rev-vdW-DF2, all of them were too strong. RPBE's error is mostly that of NH₃ and two alkanes, which it binds too weakly or not at all. In rev-vdW-DF2, 7 differences between them of over 0.2 eV (0.61 on average) were 25% off, and 100% had the right sign. So rev-vdW-DF2 missed our pass mark (0.2 eV and 25%, with differences under 50% off and 85% right in sign). Trends between faces are barely tested. No measured case had a halogen, a precursor or a large ligand, or was on Mo or a compound.", "A random 75 early fragments were searched again, about three times as hard and from another seed. In rev-vdW-DF2 that found a state over 0.1 eV lower (3% of a mean formation energy) in 6 of them, by at most 0.8 eV. The larger ones among them had had about 50 to 65 starts on PET-MAD, where later ones have 112."], "first_starts_that_became_something_else_on_PET-MAD": {"CH3C(O)CHCHCHCHCH*": 16, "PhMe* + O*": 3, "cyclo[C(CH3)CHCHCCHCH]* + H* + O*": 3, "[CH3][C]12[CH][CH][CH][CH][CH]1[O]2*": 2, "others": 8}, "formation_energy_eV": {"reaction": "7 CH4(g) + H2O(g) → cyclo[C(CH3)(O)CHCHCHCHCH]* + 11 H2(g)", "rev-vdW-DF2": 4.26, "r²SCAN+rVV10": 4.94, "optB88-vdW": 4.31, "RPBE": 7.28, "range": "3.02 eV, 58% of their mean size (0.68 eV without RPBE)", "signs": "agree"}, "in_rev-vdW-DF2": {"bonded": "O to 2 Mo; C to 1 Mo (×2); C to 2 Mo (×3)", "bonds_to_the_slab_Å": {"O6–Mo(s)": [2.11, 2.12], "C7–Mo(s)": [2.21], "C9–Mo(s)": [2.42, 2.44], "C11–Mo(s)": [2.33, 2.69], "C13–Mo(s)": [2.21], "C15–Mo(s)": [2.38, 2.49]}, "own_bonds_Å": {"C1–C5": 1.52, "C5–O6": 1.5, "C5–C7": 1.51, "C7–C9": 1.47, "C9–C11": 1.48, "C11–C13": 1.44, "C5–C15": 1.53, "C13–C15": 1.46}, "bader_charge_e": -1.63, "bader_charges_e": {"C1": 0.03, "C5": 0.41, "O6": -1.04, "C7": -0.21, "C9": -0.27, "C11": -0.25, "C13": -0.17, "C15": -0.28}, "work_function_eV": {"clean": 4.84, "with_it": 4.07}, "d_band_centre_of_the_bonded_atoms_when_clean_eV": -0.21, "largest_move_of_a_slab_atom_Å": 0.14, "wavenumbers_cm-1": "95 117 148 194 233 269 272 318 337 414 448 467 516 531 554 569 668 707 731 750 791 803 866 872 916 973 996 1020 1073 1077 1088 1206 1237 1273 1306 1329 1346 1356 1425 1435 2846 2879 2934 2937 3011 3012 3025 3052", "poses_and_their_eV_above_it_on_the_structures_mesh": [["O to 2 Mo; C to 1 Mo (×2); C to 2 Mo (×3)", 0.0], ["C to 1 Mo (×3); O to 3 Mo; C to 2 Mo (×2); C to 3 Mo", 0.06], ["O to 3 Mo; C to 2 Mo (×2); C to 1 Mo (×3)", 0.09], ["O to 3 Mo; C to 1 Mo (×2); C to 2 Mo (×3)", 0.11], ["C to 1 Mo (×3); O to 3 Mo; C to 2 Mo (×2); C to 3 Mo", 0.14]], "structure_Å": "C1 0.00 0.00 3.98; H2 -0.53 -0.95 4.16; H3 -0.40 0.77 4.66; H4 1.07 -0.15 4.21; C5 -0.17 0.45 2.54; O6 0.34 -0.68 1.70; C7 0.59 1.72 2.23; H8 1.51 1.85 2.80; C9 -0.16 2.96 1.96; H10 0.34 3.88 2.32; C11 -1.64 3.01 2.02; H12 -2.10 3.96 2.35; C13 -2.36 1.79 2.28; H14 -3.37 1.83 2.72; C15 -1.63 0.55 2.12; H16 -2.21 -0.33 2.46; Mo(s) 1.73 -0.79 0.11; Mo(s) -1.04 -0.78 0.10; Mo(s) 0.88 1.91 0.05; Mo(s) -0.07 4.40 -0.01; Mo(s) -2.00 1.74 0.10; Mo(s) -2.84 4.36 0.03"}, "run_times": ["a search for a fragment's poses with the learned potential PET-MAD (80 atoms): 585 s on 16 vCPUs (Intel Xeon).", "relaxations with a learned potential, and not DFT (80 atoms): 20 s on one shared H100.", "rev-vdW-DF2 relaxation of a slab, 6 runs (64 to 80 atoms): 29 to 434 s each on 16 vCPUs (AMD EPYC, Intel Xeon).", "rev-vdW-DF2 single point on a slab, with a search for lower electronic states, 4 runs (64 to 80 atoms): 20 to 1,821 s each on 16 vCPUs (AMD EPYC, Intel Xeon).", "r²SCAN+rVV10 single point on a slab, with a search for lower electronic states, 2 runs (64 to 80 atoms): 166 to 185 s each on 16 vCPUs (AMD EPYC).", "optB88-vdW single point on a slab, with a search for lower electronic states, 2 runs (64 to 80 atoms): 41 to 101 s each on 16 vCPUs (AMD EPYC, Intel Xeon).", "RPBE single point on a slab, with a search for lower electronic states, 2 runs (64 to 80 atoms): 44 to 45 s each on 16 vCPUs (AMD EPYC).", "rev-vdW-DF2 force constants of an adsorbate by finite differences in the DFT code, 3 runs (80 atoms): 790 to 927 s each on 16 vCPUs (AMD EPYC, Intel Xeon)."]}